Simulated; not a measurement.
{"film": "amorphous In–Ga–Zn oxide (In:Ga:Zn = 2:1:1)", "defect": "one added H", "method": "Plane-wave PAW DFT in VASP 6.6.1, with the potentials In_d, Ga_d_GW, Zn, O and H, at 450 eV, in a periodic amorphous cell of about 72 metal atoms, made self-consistent at the one k-point (¼, ¼, ¼). Each run begins with a rough one in PBEsol, which in a charged cell gives a BRMIX warning, as it starts from neutral atoms. Every run is a single point at a structure that r²SCAN relaxed in our DFT code, in a cell that a learned potential had quenched. A defect's structure is a minimum from a search about one site. It needn't be the lowest there, nor its charge the stable one. The cell has one defect for about 100 O, and a uniform background cancels any charge. Its O are matched to the perfect film's by the least movement, which also names any vacant site, and a distance from the defect is from the nearest of that site and its H. The O K edge is the absorption of X-rays by one O's 1s electron, in the dipole approximation, as the mean of three polarisations. The cell is made self-consistent, without spin, with a whole 1s electron or half of one taken from that O and from the cell, in the meta-GGA r²SCAN or LAK. With that density held, the empty levels are found at four special k-points. A line's energy is its level, plus the cost in total energy of the whole hole in the same functional, plus one constant for each method, which puts crystalline ZnO's highest peak at 537.6 eV, the median of seven published spectra, which span 1.1 eV. Lines are Gaussians, 1 eV wide at half height, and there are no vibrations or excitations of a second electron. Everything is for 528 to 548 eV. The edge is where the cross-section first reaches 0.25 Mb, the mean energy is weighted by it, and a peak is a maximum that stands out by 3% of the highest. An initial-state shift is the depth of r²SCAN's 1s level with no hole, less the mean in the perfect cell. For that, the levels of the half of the atoms that lie furthest from the defect are aligned with the perfect cell's. The O is the hydroxyl's, or at a vacancy the one within 4 Å whose level the vacancy changes most, up or down. It's compared with the O at the same site of the perfect film. A film's spectrum would be the mean over all its O. The initial-state shifts aren't corrected for the charged defect's periodic images or background. In, Ga and Zn count as bonded to O within 2.65, 2.35 and 2.5 Å, and to H within 2.45, 2.2 and 2.25, and H to O within 1.3.", "film's_making": "The film is modelled by 8 cubic, periodic and stoichiometric cells of 171 atoms, with no surface and no hydrogen of their own. A learned potential cooled each from a melt, at 10 K/ps from 1,900 to 700 K, at no pressure. r²SCAN relaxed the cells to zero pressure, though a cube keeps a shear stress of about 1 GPa, and aged them: it put a vacancy (neutral, and +2) or a proton at each O, or a hydride beside each metal atom, relaxed, undid that and relaxed again, and kept any form that was over 0.04 eV lower with no O–O or metal–metal bond. A wider search can still find lower ones. A sputtered or ALD film isn't made so, and its structure may differ.", "known_errors": "At three sites in r²SCAN with a whole hole, a 3×3×3 mesh in place of the four k-points changed the cross-section by 1% on average, and moved the edge and peaks by at most 0.1 eV, though a faint peak can come or go. No larger cell was tried, and no second code has repeated a spectrum.", "lab_check": "Six measured peaks of crystalline β-Ga₂O₃, In₂O₃ and Mg(OH)₂ were compared with our nearest ones. On the scale that we had fixed beforehand, from the highest peaks of ZnO and MgO, r²SCAN's with a whole hole were 1.0 eV off on average, or 30% of the peaks' spacing, which misses our bar of 15%. That matched different peaks of MgO, so after seeing the spectra we set the scale here on ZnO alone. On it the miss is 0.5 eV (15%) with a whole hole in either functional, which is no fresh test. Half a hole does as well on the oxides, but gives no separate first peak in the hydroxide. The heights weren't checked, and we found no measured spectrum of a film like these or of a defect.", "series": "O K edges: added H atoms in amorphous In–Ga–Zn oxide (In:Ga:Zn = 2:1:1)", "cell": {"name": "cell 8, site 147", "atoms_with_no_defect": "In36 Ga18 Zn18 O99", "side_Å": 12.94, "film's_density_g/cm³": 6.1}, "charge": "+1", "hydrogen_is": "a hydroxyl", "atoms_within_4_Å_of_the_defect_or_described_below,_by_their_numbers_in_this_cell,_xyz_in_Å": "H 171: 0.00 0.00 0.00; O 121: 0.67 0.43 0.54; O 147: -2.01 0.58 0.32; O 91: -0.62 -2.10 0.72; In 18: 2.10 0.77 -1.00; In 28: 1.27 -1.14 1.83; Ga 47: -2.15 -1.28 -0.03; Ga 45: -1.18 1.31 1.84; O 169: -1.16 -1.44 -1.77; O 105: 0.34 1.62 -2.01; O 159: 1.50 -0.98 -2.05; In 14: -1.57 2.16 -1.08; O 110: -0.26 0.24 2.99; O 74: -0.75 2.90 0.86; In 4: 0.64 -2.81 -1.20; O 165: 2.07 -2.40 0.38; In 32: -0.16 -0.08 -3.20; O 114: 2.48 2.66 0.05; O 115: 3.78 0.06 0.19; O 129: 2.50 0.29 2.95; O 156: -2.80 1.29 -2.52", "O": "atom 121", "is": "a hydroxyl's O", "neighbours_(and_how_many_O_each_metal_has)": "In at 2.12 Å (6 O), In at 2.12 Å (6 O); H at 0.966 Å", "from_the_defect_Å": 0.97, "in_the_perfect_film": "Ga at 1.90 Å (5 O), In at 2.05 Å (6 O), In at 2.07 Å (6 O)", "moved_from_there_Å": 0.28, "initial-state_shift_in_r²SCAN_eV": 0.91, "of_which_the_change_from_the_perfect_film_eV": 1.37, "absorption_in_the_perfect_film": {"cross-section_in_Mb_at_every_0.5_eV_from_528_eV": {"r²SCAN, whole hole": "0.00 0.00 0.00 0.00 0.00 0.02 0.06 0.16 0.29 0.47 0.67 0.79 0.78 0.68 0.62 0.57 0.51 0.54 0.66 0.89 1.02 0.95 0.91 0.90 0.80 0.70 0.65 0.55 0.44 0.38 0.36 0.34 0.32 0.30 0.28 0.25 0.26 0.30 0.33 0.34 0.36", "r²SCAN, half a hole": "0.00 0.00 0.00 0.00 0.02 0.05 0.11 0.18 0.28 0.44 0.64 0.81 0.83 0.76 0.66 0.57 0.52 0.55 0.64 0.76 0.95 1.10 1.19 1.16 1.06 1.03 0.92 0.72 0.57 0.52 0.49 0.44 0.41 0.37 0.32 0.31 0.33 0.36 0.37 0.39 0.39", "LAK, whole hole": "0.00 0.00 0.00 0.00 0.00 0.02 0.06 0.16 0.28 0.45 0.63 0.75 0.76 0.69 0.62 0.55 0.49 0.53 0.66 0.87 0.98 0.90 0.87 0.88 0.78 0.68 0.63 0.54 0.43 0.36 0.35 0.33 0.32 0.30 0.27 0.25 0.26 0.30 0.34 0.35 0.36"}, "peaks_in_eV_(and_Mb)": {"r²SCAN, whole hole": "533.7 (0.81), 538.0 (1.02)", "r²SCAN, half a hole": "533.8 (0.84), 539.1 (1.20)", "LAK, whole hole": "533.8 (0.77), 538.0 (0.98)"}, "edge_eV": {"r²SCAN, whole hole": 531.87, "r²SCAN, half a hole": 531.89, "LAK, whole hole": 531.89}, "mean_energy_eV": {"r²SCAN, whole hole": 538.71, "r²SCAN, half a hole": 539.02, "LAK, whole hole": 538.74}}, "absorption_with_the_defect": {"cross-section_in_Mb_at_every_0.5_eV_from_528_eV": {"r²SCAN, whole hole": "0.00 0.00 0.00 0.00 0.00 0.00 0.00 0.00 0.01 0.03 0.08 0.19 0.35 0.64 1.22 1.74 1.55 1.01 0.71 0.60 0.58 0.61 0.73 0.85 0.81 0.80 0.91 0.85 0.66 0.53 0.47 0.43 0.39 0.35 0.35 0.35 0.33 0.32 0.31 0.31 0.32", "r²SCAN, half a hole": "0.00 0.00 0.00 0.00 0.00 0.00 0.00 0.00 0.02 0.05 0.10 0.16 0.25 0.40 0.63 0.92 1.13 1.21 1.10 0.92 0.77 0.75 0.87 0.92 0.91 1.02 1.16 1.09 0.91 0.77 0.68 0.59 0.50 0.47 0.46 0.42 0.39 0.38 0.37 0.36 0.39", "LAK, whole hole": "0.00 0.00 0.00 0.00 0.00 0.00 0.00 0.00 0.01 0.02 0.07 0.18 0.34 0.64 1.22 1.72 1.53 1.02 0.72 0.59 0.55 0.57 0.67 0.83 0.81 0.74 0.83 0.87 0.70 0.54 0.47 0.43 0.39 0.34 0.33 0.34 0.33 0.32 0.31 0.31 0.31"}, "peaks_in_eV_(and_Mb)": {"r²SCAN, whole hole": "535.6 (1.77), 539.6 (0.86), 541.1 (0.92)", "r²SCAN, half a hole": "536.5 (1.21), 541.1 (1.16)", "LAK, whole hole": "535.6 (1.75), 539.7 (0.85), 541.3 (0.88)"}, "edge_eV": {"r²SCAN, whole hole": 533.7, "r²SCAN, half a hole": 534.0, "LAK, whole hole": 533.74}, "mean_energy_eV": {"r²SCAN, whole hole": 539.3, "r²SCAN, half a hole": 540.0, "LAK, whole hole": 539.31}}, "change_from_the_perfect_film_eV": {"edge": {"r²SCAN, whole hole": 1.83, "r²SCAN, half a hole": 2.1, "LAK, whole hole": 1.85}, "mean energy": {"r²SCAN, whole hole": 0.59, "r²SCAN, half a hole": 0.98, "LAK, whole hole": 0.57}}, "run_times": ["r²SCAN ground state, with core levels and field gradients, in VASP, 2 runs (171 to 172 atoms): 560 to 1,074 s each on 16 vCPUs (Intel Xeon).", "r²SCAN single point with a core hole, and its absorption at that density, in VASP, 2 runs (171 to 172 atoms): 2,024 to 3,642 s each on 16 vCPUs (AMD EPYC).", "r²SCAN single point with half a core hole, and its absorption at that density, in VASP, 2 runs (171 to 172 atoms): 1,545 to 2,814 s each on 16 vCPUs (AMD EPYC, Intel Xeon).", "LAK single point with a core hole, and its absorption at that density, in VASP, 2 runs (171 to 172 atoms): 1,727 to 3,363 s each on 16 vCPUs (Intel Xeon).", "LAK ground state, with core levels and field gradients, in VASP, 2 runs (171 to 172 atoms): 707 to 758 s each on 16 vCPUs (AMD EPYC)."]}